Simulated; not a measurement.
{"series": "added F, on Ir(111), with a quarter layer of O in fcc hollows (2×2)", "what_changes": "the coverage", "about": "These values are gathered from the members' own records, and the series may have further members that aren't given here. A pair of members is compared in the methods that have both. The methods disagree on it if two put it in opposite orders, each by more than any stated margin, and it's otherwise too close to tell if one is within that margin. Signs are counted likewise. A percentage is null where the mean size is within the margin. Agreement between methods doesn't show that they're right.", "quantities": [{"quantity": "the mean energy of 1/2 F₂(g) → F(surface), in eV", "methods_and_checks": ["r²SCAN+rVV10, on the lowest structures that a search on learned potentials and DFT's relaxations found. A mean or a change counts from the starting surface. RPBE and rev-vdW-DF2 are single points on the r²SCAN+rVV10 structures and lattice, and of those only rev-vdW-DF2 has dispersion. The cell keeps the untreated lattice, so a modified layer can be strained. Energies have no zero-point, thermal or spin–orbit terms, and none is a barrier. Against measurements, r²SCAN+rVV10 overbound atoms on metals by a mean 12% of their bonds (28% for halogens), where RPBE erred by 5%, and its shifts of levels were off by 38%. Both missed our marks."], "members": [{"member": "3.9 per nm², or 1/4 for each (1×1) cell of the unreconstructed face", "note": "The added atoms lie on the surface, and break none of its back bonds.", "r²SCAN+rVV10": -2.71, "RPBE": -2.18, "rev-vdW-DF2": -2.5}, {"member": "7.9 per nm², or 1/2 for each (1×1) cell of the unreconstructed face", "note": "Back bonds broken in the cell: 4. Added atoms that lie beneath a neighbour: 0. The starting surface's adsorbed O counts among its own atoms, so an O's hop to another site also breaks back bonds. New bonds among the surface's own atoms: 4 Ir–O.", "r²SCAN+rVV10": -2.43, "RPBE": -1.91, "rev-vdW-DF2": -2.24}, {"member": "11.8 per nm², or 3/4 for each (1×1) cell of the unreconstructed face", "note": "Back bonds broken in the cell: 15. Added atoms that lie beneath a neighbour: 0. The starting surface's adsorbed O counts among its own atoms, so an O's hop to another site also breaks back bonds. Atoms other than H, N, O, S and halogens that lie over 1.2 Å from the starting places that they best match: 1 Ir (up to 2.4 Å; 1 lifted by over 1.5 Å, and at most 2.4). New bonds among the surface's own atoms: 6 Ir–O. Its own record lists a doubt.", "r²SCAN+rVV10": -2.31, "RPBE": -1.82, "rev-vdW-DF2": -2.13}, {"member": "15.7 per nm², or 1 for each (1×1) cell of the unreconstructed face", "note": "Back bonds broken in the cell: 23. Added atoms that lie beneath a neighbour: 4. The starting surface's adsorbed O counts among its own atoms, so an O's hop to another site also breaks back bonds. Atoms other than H, N, O, S and halogens that lie over 1.2 Å from the starting places that they best match: 2 Ir (up to 6.4 Å; 2 lifted by over 1.5 Å, and at most 3.2). New bonds among the surface's own atoms: 3 Ir–O.", "r²SCAN+rVV10": -2.21, "RPBE": -1.75, "rev-vdW-DF2": -2.02}, {"member": "23.6 per nm², or 3/2 for each (1×1) cell of the unreconstructed face", "note": "Back bonds broken in the cell: 40. Added atoms that lie beneath a neighbour: 8. The starting surface's adsorbed O counts among its own atoms, so an O's hop to another site also breaks back bonds. Atoms other than H, N, O, S and halogens that lie over 1.2 Å from the starting places that they best match: 4 Ir (up to 5.8 Å; 4 lifted by over 1.5 Å, and at most 3.5). New bonds among the surface's own atoms: 5 Ir–O and 1 Ir–Ir. Its own record lists a doubt.", "r²SCAN+rVV10": -2.11, "RPBE": -1.66, "rev-vdW-DF2": -1.92}], "agreement": {"margin": 0.03, "all methods": {"on_each_member's_sign": {"agree": 5, "disagree": 0}, "on_each_pair's_order": {"agree": 10, "disagree": 0}}, "RPBE against r²SCAN+rVV10": {"on_each_member's_sign": {"agree": 5, "disagree": 0}, "on_each_pair's_order": {"agree": 10, "disagree": 0}, "mean_difference": 0.49, "mean_absolute_difference_as_percent_of_the_mean_size": 20.8, "mean_absolute_difference_in_changes_between_members_as_percent_of_their_mean_size": 15.5}, "rev-vdW-DF2 against r²SCAN+rVV10": {"on_each_member's_sign": {"agree": 5, "disagree": 0}, "on_each_pair's_order": {"agree": 10, "disagree": 0}, "mean_difference": 0.192, "mean_absolute_difference_as_percent_of_the_mean_size": 8.2, "mean_absolute_difference_in_changes_between_members_as_percent_of_their_mean_size": 4.2}}}, {"quantity": "the change of the work function, in eV", "methods_and_checks": [{"for": ["3.9 per nm², or 1/4 for each (1×1) cell of the unreconstructed face"], "about": "r²SCAN+rVV10, on the lowest structures that a search on learned potentials and DFT's relaxations found. A mean or a change counts from the starting surface. RPBE and rev-vdW-DF2 are single points on the r²SCAN+rVV10 structures and lattice, and of those only rev-vdW-DF2 has dispersion. The cell keeps the untreated lattice, so a modified layer can be strained. Energies have no zero-point, thermal or spin–orbit terms, and none is a barrier. Against measurements, r²SCAN+rVV10 overbound atoms on metals by a mean 12% of their bonds (28% for halogens), where RPBE erred by 5%, and its shifts of levels were off by 38%. Both missed our marks."}, {"for": ["7.9 per nm², or 1/2 for each (1×1) cell of the unreconstructed face", "11.8 per nm², or 3/4 for each (1×1) cell of the unreconstructed face", "15.7 per nm², or 1 for each (1×1) cell of the unreconstructed face", "23.6 per nm², or 3/2 for each (1×1) cell of the unreconstructed face"], "about": "r²SCAN+rVV10, on the lowest structures that a search on learned potentials and DFT's relaxations found. A mean or a change counts from the starting surface. RPBE and rev-vdW-DF2 are single points on the r²SCAN+rVV10 structures and lattice, and of those only rev-vdW-DF2 has dispersion. The cell keeps the untreated lattice, so a modified layer can be strained. Energies have no zero-point, thermal or spin–orbit terms, and none is a barrier. Against measurements, r²SCAN+rVV10 overbound atoms on metals by a mean 12% of their bonds (28% for halogens), where RPBE erred by 5%, and its shifts of levels were off by 38%. Both missed our marks. A rebuilt layer's shift of levels depends on the structure that its search ended in, which all the methods share. In 76 such layers a second search moved it by a mean 22% (0.24 eV) in r²SCAN+rVV10, and by up to 2 eV, with a change of sign. It moved 78 plain overlayers' shifts by a mean 4%, and seven of those by 0.05 to 0.5 eV."}], "members": [{"member": "3.9 per nm², or 1/4 for each (1×1) cell of the unreconstructed face", "r²SCAN+rVV10": 1.39, "RPBE": 1.31, "rev-vdW-DF2": 1.29}, {"member": "7.9 per nm², or 1/2 for each (1×1) cell of the unreconstructed face", "r²SCAN+rVV10": 2.27, "RPBE": 2.1, "rev-vdW-DF2": 2.06}, {"member": "11.8 per nm², or 3/4 for each (1×1) cell of the unreconstructed face", "note": "Its own record lists a doubt.", "r²SCAN+rVV10": 2.87, "RPBE": 2.71, "rev-vdW-DF2": 2.65}, {"member": "15.7 per nm², or 1 for each (1×1) cell of the unreconstructed face", "r²SCAN+rVV10": 2.58, "RPBE": 2.4, "rev-vdW-DF2": 2.34}, {"member": "23.6 per nm², or 3/2 for each (1×1) cell of the unreconstructed face", "note": "Its own record lists a doubt.", "r²SCAN+rVV10": 2.53, "RPBE": 2.43, "rev-vdW-DF2": 2.36}], "agreement": {"margin": 0.03, "all methods": {"on_each_member's_sign": {"agree": 5, "disagree": 0}, "on_each_pair's_order": {"agree": 9, "disagree": 0, "too_close_to_tell": 1}}, "RPBE against r²SCAN+rVV10": {"on_each_member's_sign": {"agree": 5, "disagree": 0}, "on_each_pair's_order": {"agree": 9, "disagree": 0, "too_close_to_tell": 1}, "mean_difference": -0.138, "mean_absolute_difference_as_percent_of_the_mean_size": 5.9, "mean_absolute_difference_in_changes_between_members_as_percent_of_their_mean_size": 8.3}, "rev-vdW-DF2 against r²SCAN+rVV10": {"on_each_member's_sign": {"agree": 5, "disagree": 0}, "on_each_pair's_order": {"agree": 9, "disagree": 0, "too_close_to_tell": 1}, "mean_difference": -0.188, "mean_absolute_difference_as_percent_of_the_mean_size": 8.1, "mean_absolute_difference_in_changes_between_members_as_percent_of_their_mean_size": 10.1}}}, {"quantity": "the energy to take off IrF(g), in eV", "methods_and_checks": ["r²SCAN+rVV10. Each value is one local removal from the lowest structure that a search found, with ligands from within 5 Å. What stays behind was only relaxed, so a value is an upper bound, and can jump by several eV between members with the atom that was within reach and how well its hole heals. All the methods share those structures, so their agreement doesn't make such a jump a trend in etching. None has been checked against a measurement. RPBE and rev-vdW-DF2 are single points on the r²SCAN+rVV10 structures and lattice, and of those only rev-vdW-DF2 has dispersion. The cell keeps the untreated lattice, so a modified layer can be strained. Energies have no zero-point, thermal or spin–orbit terms, and none is a barrier."], "members": [{"member": "3.9 per nm², or 1/4 for each (1×1) cell of the unreconstructed face", "note": "Bonds cut: 9 Ir–Ir. It had 1 of its 1 ligand already.", "r²SCAN+rVV10": 7.98, "RPBE": 6.3, "rev-vdW-DF2": 7.8}, {"member": "7.9 per nm², or 1/2 for each (1×1) cell of the unreconstructed face", "note": "Bonds cut: 9 Ir–Ir. It had 1 of its 1 ligand already.", "r²SCAN+rVV10": 7.39, "RPBE": 5.65, "rev-vdW-DF2": 7.25}], "agreement": {"margin": 0.03, "all methods": {"on_each_member's_sign": {"agree": 2, "disagree": 0}, "on_each_pair's_order": {"agree": 1, "disagree": 0}}, "RPBE against r²SCAN+rVV10": {"on_each_member's_sign": {"agree": 2, "disagree": 0}, "on_each_pair's_order": {"agree": 1, "disagree": 0}, "mean_difference": -1.71, "mean_absolute_difference_as_percent_of_the_mean_size": 22.3, "mean_absolute_difference_in_changes_between_members_as_percent_of_their_mean_size": 10.2}, "rev-vdW-DF2 against r²SCAN+rVV10": {"on_each_member's_sign": {"agree": 2, "disagree": 0}, "on_each_pair's_order": {"agree": 1, "disagree": 0}, "mean_difference": -0.16, "mean_absolute_difference_as_percent_of_the_mean_size": 2.1, "mean_absolute_difference_in_changes_between_members_as_percent_of_their_mean_size": 6.8}}}, {"quantity": "the energy to take off IrF₄(g), in eV"}, {"quantity": "the energy to take off IrF₃(g), in eV", "methods_and_checks": ["r²SCAN+rVV10. Each value is one local removal from the lowest structure that a search found, with ligands from within 5 Å. What stays behind was only relaxed, so a value is an upper bound, and can jump by several eV between members with the atom that was within reach and how well its hole heals. All the methods share those structures, so their agreement doesn't make such a jump a trend in etching. None has been checked against a measurement. RPBE and rev-vdW-DF2 are single points on the r²SCAN+rVV10 structures and lattice, and of those only rev-vdW-DF2 has dispersion. The cell keeps the untreated lattice, so a modified layer can be strained. Energies have no zero-point, thermal or spin–orbit terms, and none is a barrier."], "members": [{"member": "11.8 per nm², or 3/4 for each (1×1) cell of the unreconstructed face", "note": "Bonds cut: 3 Ir–O. It had 3 of its 3 ligands already. Its own record lists a doubt.", "r²SCAN+rVV10": 3.85, "RPBE": 2.27, "rev-vdW-DF2": 3.71}, {"member": "15.7 per nm², or 1 for each (1×1) cell of the unreconstructed face", "note": "Bonds cut: 1 Ir–O and 2 Ir–F. It had 3 of its 3 ligands already.", "r²SCAN+rVV10": 4.19, "RPBE": 2.61, "rev-vdW-DF2": 3.82}, {"member": "23.6 per nm², or 3/2 for each (1×1) cell of the unreconstructed face", "note": "Bonds cut: 1 Ir–O and 2 Ir–F. It had 3 of its 3 ligands already. Its own record lists a doubt.", "r²SCAN+rVV10": 4.11, "RPBE": 2.4, "rev-vdW-DF2": 3.76}], "agreement": {"margin": 0.03, "all methods": {"on_each_member's_sign": {"agree": 3, "disagree": 0}, "on_each_pair's_order": {"agree": 3, "disagree": 0}}, "RPBE against r²SCAN+rVV10": {"on_each_member's_sign": {"agree": 3, "disagree": 0}, "on_each_pair's_order": {"agree": 3, "disagree": 0}, "mean_difference": -1.62, "mean_absolute_difference_as_percent_of_the_mean_size": 40.1, "mean_absolute_difference_in_changes_between_members_as_percent_of_their_mean_size": 38.2}, "rev-vdW-DF2 against r²SCAN+rVV10": {"on_each_member's_sign": {"agree": 3, "disagree": 0}, "on_each_pair's_order": {"agree": 3, "disagree": 0}, "mean_difference": -0.287, "mean_absolute_difference_as_percent_of_the_mean_size": 7.1, "mean_absolute_difference_in_changes_between_members_as_percent_of_their_mean_size": 67.6}}}, {"quantity": "the energy to take off IrF₆(g), in eV", "methods_and_checks": ["r²SCAN+rVV10. Each value is one local removal from the lowest structure that a search found, with ligands from within 5 Å. What stays behind was only relaxed, so a value is an upper bound, and can jump by several eV between members with the atom that was within reach and how well its hole heals. All the methods share those structures, so their agreement doesn't make such a jump a trend in etching. None has been checked against a measurement. RPBE and rev-vdW-DF2 are single points on the r²SCAN+rVV10 structures and lattice, and of those only rev-vdW-DF2 has dispersion. The cell keeps the untreated lattice, so a modified layer can be strained. Energies have no zero-point, thermal or spin–orbit terms, and none is a barrier."], "members": [{"member": "11.8 per nm², or 3/4 for each (1×1) cell of the unreconstructed face", "note": "Bonds cut: 3 Ir–O and 3 Ir–F. It had 3 of its 6 ligands, and took 3 from other atoms. Its own record lists a doubt.", "r²SCAN+rVV10": 2.75, "RPBE": 0.41, "rev-vdW-DF2": 2.39}, {"member": "15.7 per nm², or 1 for each (1×1) cell of the unreconstructed face", "note": "Bonds cut: 1 Ir–O and 3 Ir–F. It had 5 of its 6 ligands, and took 1 from other atoms.", "r²SCAN+rVV10": 3.16, "RPBE": 0.74, "rev-vdW-DF2": 2.61}, {"member": "23.6 per nm², or 3/2 for each (1×1) cell of the unreconstructed face", "note": "Bonds cut: 1 Ir–O and 4 Ir–F. It had 5 of its 6 ligands, and took 1 from other atoms. Its own record lists a doubt.", "r²SCAN+rVV10": 1.96, "RPBE": -0.38, "rev-vdW-DF2": 1.43}], "agreement": {"margin": 0.03, "all methods": {"on_each_member's_sign": {"agree": 2, "disagree": 1}, "on_each_pair's_order": {"agree": 3, "disagree": 0}}, "RPBE against r²SCAN+rVV10": {"on_each_member's_sign": {"agree": 2, "disagree": 1}, "on_each_pair's_order": {"agree": 3, "disagree": 0}, "mean_difference": -2.37, "mean_absolute_difference_as_percent_of_the_mean_size": 90.2, "mean_absolute_difference_in_changes_between_members_as_percent_of_their_mean_size": 6.7}, "rev-vdW-DF2 against r²SCAN+rVV10": {"on_each_member's_sign": {"agree": 3, "disagree": 0}, "on_each_pair's_order": {"agree": 3, "disagree": 0}, "mean_difference": -0.48, "mean_absolute_difference_as_percent_of_the_mean_size": 18.3, "mean_absolute_difference_in_changes_between_members_as_percent_of_their_mean_size": 15.8}}}]}